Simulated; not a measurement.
{"film": "Mo", "face": "Mo(321)", "precursor": "Mo(CH2CHCH2)Cp(CO)2", "co_reactants": ["N2H4"], "abbreviations": {"CpH": "cyclopentadiene, C5H6", "Cp": "cyclopentadienyl, C5H5"}, "about": "A calculated cycle of thermal atomic layer deposition (ALD), in growth on one face of the film itself, so it says nothing of nucleation on another material. Its values are calculated, and use a measurement only where they say so. The precursor and the process may never have been tried, and volatility wasn't calculated. * marks an adsorbed species, (g) a gas and (s) a solid. Formulas show which atoms are joined, and no multiple bonds.", "caveat": "In rev-vdW-DF2's tests of this slab with Cl, CO and an adatom, a finer k-mesh than the energies' moved an energy of adsorption by up to 0.02 eV (0.9%), a wider cell (where the site was the same) by 0.010 eV (0.5%), and more held layers by 0.007 eV (0.4%), where the percentages are of those energies' mean size.", "series": ["Thermal ALD on Mo(321) with N2H4, in which the metal's precursor changes", "Thermal ALD on Mo(321) from Mo(CH2CHCH2)Cp(CO)2, in which the co-reactant changes", "Thermal ALD from Mo(CH2CHCH2)Cp(CO)2 and N2H4, in which the film or its face changes"], "conditions": "Mo(CH2CHCH2)Cp(CO)2 at 10 Pa for 2 s, then N2H4 at 100 Pa for 10 s, each followed by 5 s in vacuum.", "method": {"slab": "The slab was cut from the crystal at rev-vdW-DF2's lattice (a = 3.149 Å), and is 8.2 Å thick, with its lowest 45% of atoms held. It has narrow (110) terraces, between close-packed steps.", "dft": "Plane-wave PAW DFT in our DFT code. Each adsorbed fragment and each step was calculated alone on a slab about 11 to 14 Å wide. Learned potentials proposed poses and paths, and rev-vdW-DF2 gave the structures and the adsorbates' harmonic vibrations. r²SCAN+rVV10, optB88-vdW and RPBE are single points on those. optB88-vdW is close kin to rev-vdW-DF2, so their agreement shows little. RPBE has no dispersion, and can leave a molecule unbound on those structures, which acts as a false barrier to its landing, so its kinetics means little for bulky precursors.", "network": "The steps were listed by rule: the loss of each ligand, the scissions of small fragments, chosen transfers of H and of ligands, and the ways to volatile products. A step outside that list may be faster. A metal complex or silane that any of our cycles doses is taken only in the pose in which it lands, even where a step makes it on the face. Some have a form that is lower by 0.2 to about 2 eV, so such a step can be far too slow. A larger ligand breaks down only by the one or two routes that a rough search with the learned potential PET-MAD found easiest, and takes H in one order. That choice matters: for one Ru precursor, adding other cycles' carbon fragments cut the growth 7 to 600 times, and the precursor's own deposition thousands of times.", "rates": "Harmonic transition-state theory, on the adsorbates' own modes less a saddle's lowest, with those under 50 cm⁻¹ raised to that, and ideal gases with their full entropy. There's no tunnelling, and equivalent paths count once. Diffusion and a molecule's landing in its adsorbed state are assumed to have no barrier. An atom joins or leaves a solid, with no barrier, as a bare adatom. On a flat face a lone one usually lies well above the solid, so the last ligand may leave more easily at a real step or island. A metal atom can also do so with one of the face's O, as at a kink, and in a further run with one halogen. Either can give etching, which may or may not be real. Where DFT's layers of a compound film's own elements, or of Al or Zn, gather into islands, atoms also pass straight between those and the solids, which can speed etching as well as growth, though a step's values are a lone adatom's. Other atoms first have to leave theirs.", "simulation": "Our own mean-field rate equations, with 15 sites a nm² and nothing fitted to measurements, ran from the clean face for up to 100 cycles. Residues can go on building up for thousands, so even a growth that isn't marked as still changing may later fall, or stop. By-products never return, one with a metal, Si or B but no C or H leaves no faster than its vapour pressure in that functional allows (where it isn't also a reactant, and the calculated solids and 100 Pa of O2 can make it up; RPBE's is often many powers of ten above the others', and can give false etching), and the face keeps its structure. In a cycle, residues stay on top and block the face, and a solid that their chemical potentials favour is only noted. The precursor was also run by itself, on the steps that all its cycles on this face share, and once more with its metal's carbides, nitrides, oxides and phosphides free to grow and one atomic layer of the film within reach. Any carbon of its own can also become graphite, with no barrier, in a third such run, and in no other. In those three its own O, and its N except on a nitride, are crowded as its other fragments are. No other solid has a surface of its own, so the model can miss the growth of an oxide that ends a real window. The cycles ended sooner only where they repeated exactly, or were very slow to integrate. Any others are marked as still changing if their deposit varied by over 5% plus 0.005 atoms a nm² in the last 30, unless they swing. A swing's mean can depend on the time steps. Bare foreign adatoms that are under 1e-20 a site name no solid, unless the face also holds islands of them, or bare carbon chains.", "crowding": "A fragment's binding weakens as in DFT's layers of it, or of one with the same two or more atoms other than H, and steeply beyond the densest, which a small cell can make too sharp for a large ligand. Any other, and NH3, is raised by the layer's spreading pressure times its van der Waals footprint, and if it's volatile by at most its binding. Any attraction in DFT's layers is left out, unless single atoms gather into islands. A gas with a calculated vapour pressure counts as volatile above 1e-4 Pa, a sharp switch that can itself start or stop the growth. Only this cycle's own layers lend their curves, so another cycle on this face may crowd the same fragment differently. A molecule that may lie on top of the layer takes almost no room, so one that evaporates slowly can pile up past a layer. A metal complex's saddle is raised as its reactants are, and any other by the mean of its two sides. There are no hydrogen bonds between unlike species, so NH3 and H2O are hindered too much. In 5678 of our rev-vdW-DF2 calculations of a fragment or a saddle in a layer of another, made after this rule was chosen, the mean rise was 0.52 eV, and 0.80 eV by this rule, whose mean error was 0.50 eV (77% of the rises' mean size). 40% of those layers were of O, CO, Cl or F, and 75% on pure metals. A full layer can jam, since a step's products need their whole size in it, which can give a false lack of growth. Growth can be very sensitive to those sizes: making one residue 7% smaller cut one cycle's a hundredfold, and giving fragments that differ only in H their own sizes, in place of one, moved some onsets by over 200 K, in several functionals alike. The model also assumes that H crowds only H, that bare metal atoms crowd only each other, that a co-reactant's own O, N, halogen, Si, B, Al or Zn species crowd only each other (but for O beside a halide or oxide precursor), and that all the rest crowd each other. In DFT's layers those groups do crowd each other. The assumption stands in for a real layer's defects and for reactions on top of it, so the groups' amounts can add up to more than a real face holds. One further run has a single group. Where a layer was calculated in two cells, and its lone fragment binds more strongly in the wider one than in the narrower, that gain is left out, as is any smaller repulsion."}, "checks_against_measurements": ["This model missed our pass mark against published processes (70% of each outcome right, and temperatures within 50 K, better than guessing their median and 75% in order). So did an earlier version, whose cases guided its changes. It ran at its own doses, on flat faces, and is fitted to no case, but wasn't built blind to any. Growth counted, self-limited or not, at any temperature that the paper tried, unless one foreign solid stayed favoured. The figures are rev-vdW-DF2's. Its new cases are too few for a pass. Of 6 processes that grew the metal, it grew it in 3, but all of those are just old cases with one more dose. In 6 that grew an oxide or a nitride, it grew no metal, but nothing else either. For 7 precursors, its temperatures of decomposition were a mean 219 K from the published ones (42% of the absolute temperature; +162 K with its sign), or 120 K (23%; +40 K) if their carbon can become graphite, against 85 K for guessing their median. Many of the published ones are only upper bounds, and one is disputed. On the old cases, which are no test of the changes, it grew the metal in 19 of the 24 that did (RPBE in 4, and rev-vdW-DF2 in 2 if every adsorbate crowds every other), and wrongly in 3 of the 11 that didn't. It was off by 78 K (16%; +58 K) in 18 lowest reported temperatures of growth, against 47 K for guessing, and by 267 K (50%; +255 K) in 8 of decomposition, or 126 K (24%; +37 K) with graphite, against 86 K. Temperatures outside 50 to 650 °C count as those ends, and without graphite 9 of the 15 precursors didn't decompose below 650 °C. Most of the processes that grew the metal burn the ligands of Ru, Rh or Ir, and none confirms the model's growth from a chloride, or of a silicide or an aluminide.", "Against the tabulated enthalpies of 26 whole reactions of 12 precursors (halides, carbonyls and RuO₄), for each molecule of precursor, the mean absolute error was 1.57 eV (47% of the mean size) in rev-vdW-DF2, 1.59 (47%) in r²SCAN+rVV10, 1.94 (57%) in optB88-vdW and 1.76 (52%) in RPBE. Every one was too far uphill in every method, so the methods' spread doesn't show this error. VASP repeated three of them in all but RPBE, and was a further 0.05 to 0.36 eV uphill (2% to 13% of the error). In rev-vdW-DF2, 93 differences between them of over 0.3 eV (5.1 on average) were 15% off, and 95% had the right sign. So rev-vdW-DF2 missed our pass mark (0.5 eV and 15%). For 3 that burn two precursors' ligands, the mean absolute error was 5.53 eV (8.9% of the mean size) in rev-vdW-DF2, 4.46 (7.1%) in r²SCAN+rVV10, 5.67 (9.1%) in optB88-vdW and 4.88 (7.8%) in RPBE. So rev-vdW-DF2 missed our pass mark (the same).", "Against 15 barriers of small molecules on Ru, Rh, Ir and NiAl, derived from measurements (three are those of functionals that match molecular beams, one of them RPBE), the mean absolute error was 0.41 eV (46% of the mean size) in rev-vdW-DF2, 0.50 (55%) in r²SCAN+rVV10, 0.35 (39%) in optB88-vdW and 0.16 (18%) in RPBE. On average rev-vdW-DF2 put the 7 from the gas 0.56 eV (77%) too low, the 5 splittings on the surface 0.29 eV (31%) too low and the 3 recombinations 0.28 eV (22%) too high. In rev-vdW-DF2, 29 differences between them of over 0.2 eV (0.87 on average) were 58% off, and 86% had the right sign. So rev-vdW-DF2 missed our pass mark (0.2 eV and 25%, with differences under 50% off and 85% right in sign). RPBE met it. Trends between faces are barely tested. No measured case had a halogen, a precursor or a large ligand, or was on Mo or a silicide.", "Against 9 binding energies of H, O and small molecules on Ru, Rh and Ir, derived from measurements, the mean absolute error was 0.33 eV (29% of the mean size) in rev-vdW-DF2, 0.49 (43%) in r²SCAN+rVV10, 0.33 (29%) in optB88-vdW and 0.29 (25%) in RPBE. In rev-vdW-DF2, all of them were too strong. RPBE's error is mostly that of NH₃ and two alkanes, which it binds too weakly or not at all. In rev-vdW-DF2, 7 differences between them of over 0.2 eV (0.61 on average) were 25% off, and 100% had the right sign. So rev-vdW-DF2 missed our pass mark (0.2 eV and 25%, with differences under 50% off and 85% right in sign). Trends between faces are barely tested. No measured case had a halogen, a precursor or a large ligand, or was on Mo or a compound."], "this_network": {"fragments": 80, "steps": {"with a saddle": 125, "with no saddle on their lowest proposed path": 3, "with an estimated top": 1}, "layers": 19}, "how_steps_are_given": "Each functional's list is the reaction energy and the barrier (electronic, in eV), and log10 of the rate constant per second at 200, 300 and 400 °C. All are for the bare face, and count from reactants that lie apart, so crowding changes them. A rate is the constant times each reactant's coverage, and a landing's is for one site at its dose's pressure. The bonds and the prefactor are rev-vdW-DF2's, and the prefactor goes with the electronic barrier at 300 °C. The lists of fastest steps rank only scissions, chosen transfers and desorption, and not additions or most other reverse steps, which may be faster.", "cycle": {"simulation": "rev-vdW-DF2's at 400 °C", "outcome": "self-limited growth, with solid C favoured", "its last cycle's balance for each Mo atom, to two figures, without traces but with side reactions, which an endless supply of gas can make huge": "Mo(CH2CHCH2)Cp(CO)2(g) + 13000 N2H4(g) → Mo(s) + 0.96 CH2CCH2(g) + 5.1 HCN(g) + 2 CO(g) + 26000 H2(g) + 13000 N2(g)", "route": "One closed route along that cycle's net flows, for one unit of Mo. Others run beside it, so its net reaction needn't be the balance.", "net": {"reaction": "Mo(CH2CHCH2)Cp(CO)2(g) + 5/2 N2H4(g) → Mo(s) + CH2CCH2(g) + 5 HCN(g) + 2 CO(g) + 11/2 H2(g)", "electronic energy, and free energy at 200, 300 and 400 °C with each gas at 1 bar, in eV": {"rev-vdW-DF2": [9.03, 0.38, -1.07, -2.52], "r²SCAN+rVV10": [10.04, 1.39, -0.05, -1.51], "optB88-vdW": [8.47, -0.18, -1.63, -3.08], "RPBE": [7.54, -1.12, -2.56, -4.01]}, "agreement": "The functionals agree on the sign at 300 °C, where they differ by up to 2.51 eV, or 189% of its mean size.", "by_other_methods": {"about": "Enthalpy at 298 K, partly from measurement. The gases and the solid's free atoms are in each method, in Gaussians, with rev-vdW-DF2's vibrations. The atoms condense by their elements' measured enthalpies of sublimation (CRC Handbook, 2000), and a compound forms from its elements in rev-vdW-DF2. It has no spin–orbit coupling, whose lowering of a heavy atom would put deposition further downhill. No rate or simulation uses it. Against the tabulated enthalpies of 12 reductions of gaseous halides and oxides by H₂, the mean absolute error was 0.46 eV (20% of the mean size) in ωB97M-V, 0.55 (23%) in ωB97M(2) and 0.35 (15%) in CCSD(T). So ωB97M-V missed our pass mark (0.5 eV and 15%). On the 26 reactions by which the slabs' methods were checked, the mean absolute error was 0.72 eV (21% of the mean size) in ωB97M-V, 0.85 (25%) in ωB97M(2) and 0.32 (9.4%) in CCSD(T). On the 3 that burn ligands, the mean absolute error was 1.68 eV (2.7% of the mean size) in ωB97M-V, 1.68 (2.7%) in ωB97M(2) and 0.32 (2.1%) in CCSD(T) (on the 1 that gave a value). No scored case had Rh or Ir.", "enthalpy_at_25_°C_eV": {"CCSD(T)": 5.34, "ωB97M-V": 5.71, "ωB97M(2)": 6.05}}}, "doses": [{"dose": "Mo(CH2CHCH2)Cp(CO)2", "sum": "Mo(CH2CHCH2)Cp(CO)2(g) → Mo(s) + CH2CCH2(g) + 2 CO(g) + 3 H2(g) + 2 C2* + C*", "steps": [{"step": "Mo(CH2CHCH2)Cp(CO)2(g) → Mo(CH2CHCH2)Cp(CO)2*", "rev-vdW-DF2": [-5.69, 0.0, 3.7, 3.7, 3.6], "r²SCAN+rVV10": [-6.36, 0.0, 3.7, 3.7, 3.6], "optB88-vdW": [-5.18, 0.0, 3.7, 3.7, 3.6], "RPBE": [-2.35, 0.0, 3.7, 3.7, 3.6]}, {"step": "Mo(CH2CHCH2)Cp(CO)2* → MoCp(CO)2* + CH2CHCH2*", "note": "Its top is the highest of several saddles.", "rev-vdW-DF2": [-1.09, 0.64, 6.8, 7.9, 8.7], "r²SCAN+rVV10": [-1.23, 0.64, 6.7, 7.8, 8.6], "optB88-vdW": [-1.26, 0.6, 7.2, 8.2, 8.9], "RPBE": [-1.69, 0.71, 6.0, 7.3, 8.1], "bonds_at_the_saddle": "Mo–C 2.42 Å", "log10_prefactor": 13.5}, {"step": "MoCp(CO)2* → MoCp(CO)* + CO*", "rev-vdW-DF2": [-0.33, 0.22, 10.2, 10.7, 11.0], "r²SCAN+rVV10": [-0.35, 0.21, 10.3, 10.7, 11.0], "optB88-vdW": [-0.35, 0.2, 10.4, 10.8, 11.1], "RPBE": [-0.47, 0.18, 10.6, 11.0, 11.2], "bonds_at_the_saddle": "Mo–C 2.88 Å", "log10_prefactor": 12.6}, {"step": "MoCp(CO)* → Mo(Cp)* + CO*", "rev-vdW-DF2": [0.47, 0.77, 6.1, 7.2, 8.0], "r²SCAN+rVV10": [0.53, 0.83, 5.4, 6.6, 7.5], "optB88-vdW": [0.65, 0.95, 4.2, 5.6, 6.7], "RPBE": [0.91, 1.31, 0.3, 2.4, 3.9], "bonds_at_the_saddle": "Mo–C 2.83 Å", "log10_prefactor": 13.9}, {"step": "Mo(Cp)* → Mo(cyclo[CCHCHCHCH])* + H*", "rev-vdW-DF2": [-0.52, 0.48, 9.5, 10.2, 10.7], "r²SCAN+rVV10": [-0.58, 0.54, 8.8, 9.7, 10.2], "optB88-vdW": [-0.55, 0.51, 9.2, 9.9, 10.5], "RPBE": [-0.54, 0.54, 8.9, 9.7, 10.3], "bonds_at_the_saddle": "C–H 1.61 Å", "log10_prefactor": 14.4}, {"step": "Mo(cyclo[CCHCHCHCH])* → Mo* + cyclo[CCHCHCHCH]*", "rev-vdW-DF2": [0.09, 0.52, 6.5, 7.6, 8.4], "r²SCAN+rVV10": [0.08, 0.54, 6.3, 7.5, 8.3], "optB88-vdW": [-0.08, 0.36, 8.2, 9.0, 9.6], "RPBE": [-0.39, 0.11, 10.9, 11.3, 11.5], "bonds_at_the_saddle": "Mo–C 2.69 Å", "log10_prefactor": 12.2}, {"step": "cyclo[CCHCHCHCH]* → CHCHCHCHC*", "rev-vdW-DF2": [-0.5, 1.06, 3.4, 5.1, 6.3], "r²SCAN+rVV10": [-0.57, 1.11, 2.9, 4.7, 6.0], "optB88-vdW": [-0.32, 1.24, 1.4, 3.5, 4.9], "RPBE": [0.07, 1.59, -2.3, 0.4, 2.3], "bonds_at_the_saddle": "C–C 1.92 Å", "log10_prefactor": 14.4}, {"step": "CHCHCHCHC* → CHCHC* + C2H2*", "rev-vdW-DF2": [-0.55, 0.79, 5.2, 6.6, 7.6], "r²SCAN+rVV10": [-0.65, 0.81, 5.0, 6.4, 7.4], "optB88-vdW": [-0.61, 0.78, 5.3, 6.7, 7.6], "RPBE": [-0.88, 0.73, 5.9, 7.2, 8.1], "bonds_at_the_saddle": "C–C 1.94 Å", "log10_prefactor": 13.6}, {"step": "CH2CHCH2* → CH2CCH2* + H*", "rev-vdW-DF2": [-0.14, 0.88, 5.3, 6.6, 7.5], "r²SCAN+rVV10": [-0.19, 0.92, 4.9, 6.2, 7.2], "optB88-vdW": [0.03, 1.03, 3.7, 5.3, 6.4], "RPBE": [0.24, 1.26, 1.2, 3.2, 4.7], "bonds_at_the_saddle": "C–H 1.67 Å", "log10_prefactor": 14.3}, {"step": "CH2CCH2* → CH2CCH2(g)", "rev-vdW-DF2": [3.04, 3.04, -15.0, -9.3, -5.3], "r²SCAN+rVV10": [3.38, 3.38, -18.5, -12.2, -7.8], "optB88-vdW": [2.8, 2.8, -12.4, -7.1, -3.5], "RPBE": [1.86, 1.86, -2.4, 1.1, 3.6], "log10_prefactor": 17.5}, {"step": "CHCHC* → CHC* + CH*", "rev-vdW-DF2": [-0.34, 0.89, 4.5, 6.1, 7.2], "r²SCAN+rVV10": [-0.42, 0.95, 3.9, 5.5, 6.7], "optB88-vdW": [-0.24, 1.05, 2.9, 4.7, 6.0], "RPBE": [-0.14, 1.14, 2.0, 3.9, 5.4], "bonds_at_the_saddle": "C–C 1.87 Å", "log10_prefactor": 13.9}, {"step": "C2H2* → CHC* + H*", "rev-vdW-DF2": [-0.31, 0.71, 7.3, 8.4, 9.2], "r²SCAN+rVV10": [-0.37, 0.75, 6.9, 8.1, 8.9], "optB88-vdW": [-0.28, 0.79, 6.4, 7.7, 8.6], "RPBE": [-0.19, 0.89, 5.4, 6.8, 7.9], "bonds_at_the_saddle": "C–H 1.55 Å", "log10_prefactor": 14.6}, {"step": "CHC* → C2* + H*", "times": "2", "rev-vdW-DF2": [-0.21, 0.73, 6.6, 7.7, 8.6], "r²SCAN+rVV10": [-0.31, 0.73, 6.5, 7.7, 8.5], "optB88-vdW": [-0.24, 0.76, 6.2, 7.4, 8.3], "RPBE": [-0.24, 0.77, 6.1, 7.3, 8.2], "bonds_at_the_saddle": "C–H 1.43 Å", "log10_prefactor": 14.1}, {"step": "CO* → CO(g)", "times": "2", "rev-vdW-DF2": [2.23, 2.23, -7.3, -3.2, -0.4], "r²SCAN+rVV10": [2.42, 2.42, -9.3, -4.9, -1.8], "optB88-vdW": [2.12, 2.12, -6.1, -2.3, 0.4], "RPBE": [1.59, 1.59, -0.5, 2.4, 4.4], "log10_prefactor": 16.4}, {"step": "CH* → C* + H*", "rev-vdW-DF2": [-0.18, 0.76, 6.0, 7.2, 8.1], "r²SCAN+rVV10": [-0.26, 0.78, 5.8, 7.1, 8.0], "optB88-vdW": [-0.19, 0.8, 5.6, 6.9, 7.9], "RPBE": [-0.2, 0.76, 6.0, 7.2, 8.1], "bonds_at_the_saddle": "C–H 1.55 Å", "log10_prefactor": 13.9}, {"step": "2 H* → H2*", "times": "3", "rev-vdW-DF2": [1.09, 1.13, 1.6, 3.8, 5.3], "r²SCAN+rVV10": [1.22, 1.23, 0.1, 2.6, 4.3], "optB88-vdW": [1.1, 1.15, 1.4, 3.6, 5.1], "RPBE": [1.1, 1.13, 1.5, 3.7, 5.2], "bonds_at_the_saddle": "H–H 1.11 Å", "log10_prefactor": 13.7}, {"step": "H2* → H2(g)", "times": "3", "rev-vdW-DF2": [0.44, 0.44, 10.3, 11.0, 11.5], "r²SCAN+rVV10": [0.57, 0.57, 8.9, 9.9, 10.5], "optB88-vdW": [0.41, 0.41, 10.6, 11.3, 11.8], "RPBE": [0.27, 0.27, 12.1, 12.5, 12.8], "log10_prefactor": 14.9}, {"step": "Mo* → Mo(s)", "reaction_energy_eV": {"rev-vdW-DF2": -0.52, "r²SCAN+rVV10": -0.58, "optB88-vdW": -0.5, "RPBE": -0.5}}]}, {"dose": "N2H4", "sum": "5/2 N2H4(g) + 2 C2* + C* → 5 HCN(g) + 5/2 H2(g)", "steps": [{"step": "N2H4(g) → N2H4*", "times": "5/2", "rev-vdW-DF2": [-1.87, 0.0, 5.2, 5.1, 5.1], "r²SCAN+rVV10": [-2.05, 0.0, 5.2, 5.1, 5.1], "optB88-vdW": [-1.85, 0.0, 5.2, 5.1, 5.1], "RPBE": [-1.14, 0.0, 5.2, 5.1, 5.1]}, {"step": "N2H4* → NH2NH* + H*", "times": "5/2", "rev-vdW-DF2": [-1.14, 0.6, 8.3, 9.1, 9.7], "r²SCAN+rVV10": [-1.24, 0.65, 7.8, 8.7, 9.3], "optB88-vdW": [-1.15, 0.66, 7.7, 8.6, 9.2], "RPBE": [-1.03, 0.81, 6.0, 7.2, 8.1], "bonds_at_the_saddle": "N–H 1.36 Å", "log10_prefactor": 14.3}, {"step": "NH2NH* → NHNH* + H*", "times": "5/2", "rev-vdW-DF2": [-0.76, 0.8, 6.8, 8.0, 8.8], "r²SCAN+rVV10": [-0.84, 0.83, 6.5, 7.7, 8.6], "optB88-vdW": [-0.76, 0.88, 5.9, 7.2, 8.2], "RPBE": [-0.65, 0.94, 5.3, 6.7, 7.7], "bonds_at_the_saddle": "N–H 1.35 Å", "log10_prefactor": 15.0}, {"step": "NHNH* → 2 NH*", "times": "5/2", "rev-vdW-DF2": [-2.38, 0.18, 11.8, 12.1, 12.2], "r²SCAN+rVV10": [-2.6, 0.2, 11.5, 11.8, 12.1], "optB88-vdW": [-2.38, 0.16, 12.0, 12.2, 12.4], "RPBE": [-2.37, 0.19, 11.7, 11.9, 12.2], "bonds_at_the_saddle": "N–N 1.77 Å", "log10_prefactor": 13.6}, {"step": "C2* → 2 C*", "times": "2", "rev-vdW-DF2": [0.3, 1.63, -3.6, -0.7, 1.4], "r²SCAN+rVV10": [0.34, 1.74, -4.8, -1.6, 0.6], "optB88-vdW": [0.32, 1.66, -3.9, -0.9, 1.2], "RPBE": [0.36, 1.64, -3.7, -0.7, 1.4], "bonds_at_the_saddle": "C–C 1.97 Å", "log10_prefactor": 13.6}, {"step": "NH* → H* + N*", "times": "5", "rev-vdW-DF2": [-0.26, 0.97, 4.3, 5.8, 6.9], "r²SCAN+rVV10": [-0.31, 1.05, 3.4, 5.1, 6.3], "optB88-vdW": [-0.27, 1.03, 3.6, 5.3, 6.5], "RPBE": [-0.29, 1.04, 3.6, 5.2, 6.4], "bonds_at_the_saddle": "N–H 1.43 Å", "log10_prefactor": 14.4}, {"step": "C* + N* → CN*", "times": "5", "rev-vdW-DF2": [0.22, 1.32, -1.1, 1.4, 3.1], "r²SCAN+rVV10": [0.23, 1.45, -2.4, 0.3, 2.2], "optB88-vdW": [0.23, 1.33, -1.1, 1.4, 3.1], "RPBE": [0.24, 1.38, -1.7, 0.9, 2.7], "bonds_at_the_saddle": "C–N 2.05 Å", "log10_prefactor": 13.0}, {"step": "CN* + H* → HCN*", "times": "5", "rev-vdW-DF2": [0.42, 0.97, 2.9, 4.7, 5.9], "r²SCAN+rVV10": [0.51, 1.06, 1.9, 3.9, 5.2], "optB88-vdW": [0.43, 1.03, 2.2, 4.1, 5.4], "RPBE": [0.35, 1.03, 2.2, 4.1, 5.4], "bonds_at_the_saddle": "C–H 1.46 Å", "log10_prefactor": 13.2}, {"step": "HCN* → HCN(g)", "times": "5", "rev-vdW-DF2": [3.2, 3.2, -16.6, -10.7, -6.6], "r²SCAN+rVV10": [3.5, 3.5, -19.8, -13.4, -8.9], "optB88-vdW": [3.05, 3.05, -15.0, -9.4, -5.5], "RPBE": [2.45, 2.45, -8.6, -4.1, -1.0], "log10_prefactor": 17.4}, {"step": "2 H* → H2*", "times": "5/2", "values": "as above"}, {"step": "H2* → H2(g)", "times": "5/2", "values": "as above"}]}]}, "competing_reactions": {"fastest_steps_of_each_reactant_and_ligand": {"Mo(CH2CHCH2)Cp(CO)2*": [{"step": "Mo(CH2CHCH2)Cp(CO)2* → Mo(CH2CHCH2)Cp(CO)* + CO*", "rev-vdW-DF2": [-0.7, 0.5, 8.3, 9.2, 9.9], "r²SCAN+rVV10": [-0.9, 0.5, 8.2, 9.1, 9.8], "optB88-vdW": [-0.75, 0.46, 8.7, 9.5, 10.1], "RPBE": [-1.03, 0.37, 9.6, 10.3, 10.8], "bonds_at_the_saddle": "Mo–C 3.07 Å", "log10_prefactor": 13.6}, {"step": "Mo(CH2CHCH2)Cp(CO)2* → Mo(CH2CHCH2)(CO)2* + (Cp)*", "rev-vdW-DF2": [-1.44, 0.53, 8.3, 9.2, 9.8], "r²SCAN+rVV10": [-1.68, 0.59, 7.6, 8.6, 9.3], "optB88-vdW": [-1.57, 0.51, 8.4, 9.3, 9.9], "RPBE": [-2.06, 0.44, 9.2, 9.9, 10.5], "bonds_at_the_saddle": "Mo–C 3.49 Å", "log10_prefactor": 13.8}, {"step": "Mo(CH2CHCH2)Cp(CO)2* → MoCp(CO)2* + CH2CHCH2*", "values": "as above"}, {"step": "Mo(CH2CHCH2)Cp(CO)2* → Mo(CH2CHCH2)Cp(CO)2(g)", "rev-vdW-DF2": [5.69, 5.69, -42.1, -31.1, -23.4], "r²SCAN+rVV10": [6.36, 6.36, -49.2, -37.0, -28.5], "optB88-vdW": [5.18, 5.18, -36.7, -26.6, -19.6], "RPBE": [2.35, 2.35, -6.6, -1.8, 1.5], "log10_prefactor": 18.9}], "N2H4*": [{"step": "N2H4* → 2 NH2*", "rev-vdW-DF2": [-3.47, 0.15, 12.5, 12.8, 12.9], "r²SCAN+rVV10": [-3.73, 0.21, 12.0, 12.3, 12.5], "optB88-vdW": [-3.52, 0.12, 12.9, 13.0, 13.1], "RPBE": [-3.5, 0.12, 12.9, 13.1, 13.1], "bonds_at_the_saddle": "N–N 1.69 Å", "log10_prefactor": 14.1}, {"step": "N2H4* → NH2NH* + H*", "values": "as above"}, {"step": "N2H4* → N2H4(g)", "rev-vdW-DF2": [1.87, 1.87, -2.3, 1.0, 3.3], "r²SCAN+rVV10": [2.05, 2.05, -4.2, -0.6, 1.9], "optB88-vdW": [1.85, 1.85, -2.1, 1.1, 3.4], "RPBE": [1.14, 1.14, 5.5, 7.5, 8.8], "log10_prefactor": 17.4}], "CH2CHCH2*": [{"step": "CH2CHCH2* → CH2CCH2* + H*", "values": "as above"}], "(Cp)*": [{"step": "(Cp)* → cyclo[CCHCHCHCH]* + H*", "rev-vdW-DF2": [-0.28, 0.66, 6.9, 8.0, 8.7], "r²SCAN+rVV10": [-0.35, 0.7, 6.6, 7.7, 8.4], "optB88-vdW": [-0.29, 0.69, 6.7, 7.7, 8.5], "RPBE": [-0.28, 0.68, 6.7, 7.8, 8.6], "bonds_at_the_saddle": "C–H 1.63 Å", "log10_prefactor": 13.8}], "CO*": [{"step": "CO* → C* + O*", "rev-vdW-DF2": [-1.35, 0.55, 7.0, 7.9, 8.6], "r²SCAN+rVV10": [-1.5, 0.56, 6.8, 7.8, 8.5], "optB88-vdW": [-1.36, 0.54, 7.1, 8.0, 8.7], "RPBE": [-1.21, 0.62, 6.2, 7.3, 8.1], "bonds_at_the_saddle": "C–O 1.81 Å", "log10_prefactor": 12.8}, {"step": "CO* → CO(g)", "values": "as above"}]}, "the_precursor_alone": {"about": "One dose and purge of the precursor on the clean face at 400 °C, in rev-vdW-DF2's simulation.", "gases_given_off_less_taken_up_per_nm2": {"H2(g)": 5.9, "CO(g)": 2.3, "Mo(CH2CHCH2)Cp(CO)2(g)": -1.4, "CH2CCH2(g)": 0.49}, "left_on_each_nm2": {"C*": 4.4, "C2*": 2.9, "O*": 0.51}, "one_of_its_routes": "Mo(CH2CHCH2)Cp(CO)2(g) → Mo(s) + CH2CCH2(g) + 2 CO(g) + 3 H2(g) + 2 C2* + C*", "steps": [{"step": "Mo(CH2CHCH2)Cp(CO)2(g) → Mo(CH2CHCH2)Cp(CO)2*", "values": "as above"}, {"step": "Mo(CH2CHCH2)Cp(CO)2* → Mo(CH2CHCH2)(CO)2* + (Cp)*", "values": "as above"}, {"step": "Mo(CH2CHCH2)(CO)2* → Mo(CH2CHCH2)(CO)* + CO*", "rev-vdW-DF2": [-0.01, 0.52, 7.4, 8.3, 8.9], "r²SCAN+rVV10": [0.0, 0.53, 7.2, 8.2, 8.8], "optB88-vdW": [-0.02, 0.57, 6.8, 7.8, 8.5], "RPBE": [-0.06, 0.6, 6.5, 7.5, 8.3], "bonds_at_the_saddle": "Mo–C 3.05 Å", "log10_prefactor": 12.8}, {"step": "Mo(CH2CHCH2)(CO)* → Mo(CO)* + CH2CHCH2*", "rev-vdW-DF2": [0.13, 0.57, 6.6, 7.6, 8.4], "r²SCAN+rVV10": [0.14, 0.59, 6.4, 7.5, 8.2], "optB88-vdW": [0.14, 0.64, 5.8, 7.0, 7.8], "RPBE": [0.15, 0.75, 4.7, 6.1, 7.0], "bonds_at_the_saddle": "Mo–C 3.17 Å", "log10_prefactor": 12.6}, {"step": "(Cp)* → cyclo[CCHCHCHCH]* + H*", "values": "as above"}, {"step": "cyclo[CCHCHCHCH]* → CHCHCHCHC*", "values": "as above"}, {"step": "CHCHCHCHC* → CHCHC* + C2H2*", "values": "as above"}, {"step": "CH2CHCH2* → CH2CCH2* + H*", "values": "as above"}, {"step": "CH2CCH2* → CH2CCH2(g)", "values": "as above"}, {"step": "CHCHC* → CHC* + CH*", "values": "as above"}, {"step": "Mo(CO)* → Mo* + CO*", "rev-vdW-DF2": [0.22, 0.49, 8.0, 9.0, 9.7], "r²SCAN+rVV10": [0.35, 0.66, 6.2, 7.5, 8.4], "optB88-vdW": [0.16, 0.35, 9.5, 10.2, 10.7], "RPBE": [0.07, 0.07, 12.4, 12.6, 12.8], "bonds_at_the_saddle": "Mo–C 2.79 Å", "log10_prefactor": 13.3}, {"step": "C2H2* → CHC* + H*", "values": "as above"}, {"step": "CHC* → C2* + H*", "times": "2", "values": "as above"}, {"step": "CO* → CO(g)", "times": "2", "values": "as above"}, {"step": "CH* → C* + H*", "values": "as above"}, {"step": "2 H* → H2*", "times": "3", "values": "as above"}, {"step": "H2* → H2(g)", "times": "3", "values": "as above"}, {"step": "Mo* → Mo(s)", "values": "as above"}]}, "by_thermodynamics": {"about": "Each reactant's most favourable overall reaction by itself or with the film, whatever its rate, among the calculated solids and this network's gases, by rev-vdW-DF2's free energy at 300 °C.", "Mo(CH2CHCH2)Cp(CO)2": {"reaction": "20 Mo(s) + Mo(CH2CHCH2)Cp(CO)2(g) → 10 Mo2C(s) + MoO2(s) + 5 H2(g)", "electronic energy, and free energy at 200, 300 and 400 °C with each gas at 1 bar, in eV": {"rev-vdW-DF2": [-9.21, -12.23, -12.58, -12.96], "r²SCAN+rVV10": [-8.45, -11.48, -11.83, -12.21], "optB88-vdW": [-8.87, -11.89, -12.24, -12.62], "RPBE": [-5.31, -8.34, -8.69, -9.06]}, "agreement": "The functionals agree on the sign at 300 °C, where they differ by up to 3.89 eV, or 34% of its mean size."}, "N2H4": {"reaction": "4 Mo(s) + N2H4(g) → 2 Mo2N(s) + 2 H2(g)", "electronic energy, and free energy at 200, 300 and 400 °C with each gas at 1 bar, in eV": {"rev-vdW-DF2": [-2.49, -3.43, -3.52, -3.62], "r²SCAN+rVV10": [-2.29, -3.23, -3.32, -3.42], "optB88-vdW": [-2.59, -3.53, -3.63, -3.73], "RPBE": [-1.28, -2.22, -2.32, -2.42]}, "agreement": "The functionals agree on the sign at 300 °C, where they differ by up to 1.31 eV, or 41% of its mean size."}}, "decomposition_in_the_gas": {"method": "Single points in Gaussian bases in our DFT code, on PBE0-D3(BJ) structures, for the single steps that a search with the learned potential OrbMol-v2 found likeliest. Saddles have transition-state theory's rates, and bonds that break without one a ceiling, from rejoining at every collision. The rates are for 10 Pa of the vapour in 100 Pa of N2, and are forward ones alone, so less is lost where the products rejoin. Surfaces, chains and routes of several steps aren't counted, and can be far faster. Against 5 measured rates of silanes' and aluminium alkyls' eliminations at high pressure, the rates were off by a mean factor of 18.1 in ωB97M-V, 19.8 in PBE0-D3(BJ) and 86.0 in r²SCAN-D4. As free-energy barriers, in ωB97M-V, 8 differences between them of over 0.2 eV (0.68 on average) were 29% off, and 100% had the right sign. So ωB97M-V missed our pass mark (tenfold, with differences under 50% off and 85% right in sign). No transition metal's rate was checked, nor the slowing at low pressure. These rates aren't in the simulation.", "Mo(CH2CHCH2)Cp(CO)2": {"fastest_at_400_°C": "Mo(CH2CHCH2)Cp(CO)2 → Mo(CH2CHCH2)Cp(CO) + CO", "log10 of a ceiling on the calculated channels' forward rate per second at 200, 300 and 400 °C": {"ωB97M-V": [-2.1, 1.5, 4.0], "PBE0-D3(BJ)": [-6.0, -1.7, 1.3], "r²SCAN-D4": [-6.8, -2.4, 0.7], "ωB97M(2)": [-4.1, -0.2, 2.6], "CCSD(T)": [-3.4, 0.4, 3.1]}}, "N2H4": {"fastest_at_400_°C": "N2H4 → 2 NH2", "doubts": ["The total lacks N2H4 → NHNH + H2, which has no rate but may be faster."], "log10 of a ceiling on the calculated channels' forward rate per second at 200, 300 and 400 °C": {"ωB97M-V": [-16.7, -11.6, -8.0], "PBE0-D3(BJ)": [-16.1, -11.1, -7.6], "r²SCAN-D4": [-13.5, -9.0, -5.9], "ωB97M(2)": [-16.8, -11.7, -8.1], "CCSD(T)": [-15.6, -10.7, -7.3]}}}}, "simulated_growth": {"about": "Simulated every 25 °C. Growth is the metal's atoms a nm² in the last cycle, and counts from 0.15. It's unlimited, as in chemical vapour deposition, if it's over 30 or if a dose of the precursor by itself still deposits over a quarter as much after 200 to 1,900 s of it, on the shared steps, which lack any traps or routes that this cycle's add. That deposit may then still be changing, by tenfold or more. What one reactant deposits otherwise is named at about that share, and etching is a net loss of the metal. Such rates assume an endless supply of gas. Self-limited growth needn't be saturated, since the cycle may clear the residues that stop a reactant by itself. A window is where growth is self-limited, the metal's share of the deposit is within 9 at.% of the film's, the precursor doesn't go on depositing with its residues, and no foreign solid is named. One is named only if it's favoured at the end of every dose (in unlimited growth, of the precursor's), among the elements and the incomplete set of compounds, nearly all binary, that were calculated. The face also has to hold over one atom a nm² of each of its foreign elements, even if only in whole ligands, so a solid may be favoured within a window too. Of several, the one that gains most for each of its atoms is named, though another may be more stable. All four functionals put every checked deposition from a halide, a carbonyl or RuO4 too far uphill, by about half of its enthalpy's mean size, so a lack of growth, or etching, may be false even where they agree.", "doubt": "In the model all sites are alike, and each fragment and top has the best place that was found, so on this face every site can act as the step's edge, and the terraces have no paths of their own. As the precursor lands, a ligand already lets go of much of its hold on the metal, so its binding includes that, and its first barriers aren't those of the whole molecule. Whether a search finds such a form is partly chance, and can make similar precursors' binding differ by over 2 eV. The precursor's carbon has no sink in the model's main runs, so any that stays shuts the face, and limits the growth by assumption. A lack of deposition by the precursor alone, or a window's upper end, is therefore no sign that it's stable. In the other limit, if its carbon can also become graphite with no barrier, which may be too easy, the precursor alone first goes on depositing at 150 °C in rev-vdW-DF2. Only bare C atoms and chains become graphite, so any other fragments can jam the face, and delay that by over 100 K. Near or below the simulated amounts of C* and N*, DFT's layers rebuild the face or react, so their saturation is unsure, and a real face may go on reacting.", "rev-vdW-DF2": {"outcomes": {"50 to 350 °C": "no growth of Mo, with solid C favoured", "375 to 425 °C": "self-limited growth, with solid C favoured", "450 to 575 °C": "self-limited growth, with solid MoC favoured", "600 to 650 °C": "self-limited growth, with solid Mo2C favoured"}, "°C": [100, 150, 200, 250, 300, 350, 400], "Mo in a cycle": [0, 0, 0, 0, 0.032, 0.14, 0.32], "Mo from the precursor alone, with no sink for its carbon": [0, 0, 0, 0, 0, 0, 0], "Mo from the precursor alone, if its residues can form solids, and its carbon graphite, with no barrier": [0, 0.82, 0.11, 0.025, 0.89], "C left in broken ligands by its first dose": [6.2, 15, 14, 13, 11, 10, 10], "at_350_°C_where_the_cycles_give_no_growth": {"left_on_each_nm2": {"N*": 8.2, "C2*": 3.8, "C*": 3.6}, "most_limiting_step": "HCN* → HCN(g), in the dose and purge of N2H4. Its barrier on the bare face is 3.20 eV. Made ten times faster both ways, it raises the growth a few cycles later from 0.14 to 0.32, the most of 33 tried that pile up no residue. Over the last 20 of 200 more cycles the mean growth is 0.32 with that haste, and 0.14 without."}}, "r²SCAN+rVV10": {"outcomes": {"50 to 375 °C": "no growth of Mo, with solid C favoured", "400 to 450 °C": "self-limited growth, with solid C favoured", "475 to 650 °C": "self-limited growth, with solid MoC favoured"}, "°C": [100, 150, 200, 250, 300, 350, 400], "Mo in a cycle": [0, 0, 0, 0, 0, 0.034, 0.21], "Mo from the precursor alone, with no sink for its carbon": [0.017, 0, 0, 0, 0, 0, 0], "Mo from the precursor alone, if its residues can form solids, and its carbon graphite, with no barrier": [0.0068, 1.8, 1.7, 0.14, 0.12], "C left in broken ligands by its first dose": [12, 14, 14, 12, 11, 11], "at_375_°C_where_the_cycles_give_no_growth": {"left_on_each_nm2": {"N*": 8.1, "C2*": 5.5, "C*": 1.3, "H*": 0.097}, "most_limiting_step": "HCN* → HCN(g), in the dose and purge of N2H4. Its barrier on the bare face is 3.50 eV. Made ten times faster both ways, it raises the growth a few cycles later from 0.097 to 0.21, the most of 33 tried that pile up no residue. Over the last 20 of 200 more cycles the mean growth is 0.21 with that haste, and 0.097 without."}}, "optB88-vdW": {"outcomes": {"50 to 350 °C": "no growth of Mo, with solid C favoured", "375 to 425 °C": "self-limited growth, with solid C favoured", "450 to 550 °C": "self-limited growth, with solid MoC favoured", "575 to 650 °C": "self-limited growth, with solid Mo2C favoured"}, "°C": [100, 150, 200, 250, 300, 350, 400], "Mo in a cycle": [0, 0, 0, 0, 0.033, 0.14], "Mo from the precursor alone, with no sink for its carbon": [0.0083, 0, 0, 0, 0, 0, 0], "Mo from the precursor alone, if its residues can form solids, and its carbon graphite, with no barrier": [0.01, 0.49, 0.028, 0.024, 0.79], "C left in broken ligands by its first dose": [15, 15, 12, 11, 10, 9.9], "at_350_°C_where_the_cycles_give_no_growth": {"left_on_each_nm2": {"N*": 8.3, "C2*": 3.9, "C*": 3.4}, "most_limiting_step": "HCN* → HCN(g), in the dose and purge of N2H4. Its barrier on the bare face is 3.05 eV. Made ten times faster both ways, it raises the growth a few cycles later from 0.14 to 0.32, the most of 35 tried that pile up no residue. Over the last 20 of 200 more cycles the mean growth is 0.32 with that haste, and 0.14 without."}}, "RPBE": {"outcomes": {"50 to 150 °C": "no growth of Mo, with solid Mo2C favoured", "175 to 300 °C": "no growth of Mo, with solid C favoured", "325 to 575 °C": "no growth of Mo, with solid Mo2C favoured", "600 to 650 °C": "self-limited growth, with solid Mo2C favoured"}, "°C": [100, 150, 200, 250, 300, 350, 400], "Mo in a cycle": [0, 0, 0, 0, 0, 0, 0.016], "Mo from the precursor alone, with no sink for its carbon": [0, 0, 0, 0, 0.012, 0, 0], "Mo from the precursor alone, if its residues can form solids, and its carbon graphite, with no barrier": [0, 0, 0, 18, 15], "C left in broken ligands by its first dose": [7.1, 9.0, 8.7], "at_400_°C_where_the_cycles_give_no_growth": {"left_on_each_nm2": {"N*": 5.4, "C*": 4.8, "C2*": 2.5}, "most_limiting_step": "HCN* → HCN(g), in the dose and purge of N2H4. Its barrier on the bare face is 2.45 eV. Made ten times faster both ways, it raises the growth a few cycles later from 0.016 to 0.057, the most of 38 tried that pile up no residue. Over the last 20 of 200 more cycles the mean growth is 0.057 with that haste, and 0.016 without."}}, "rev-vdW-DF2, if every adsorbate crowds every other": {"50 to 325 °C": "no growth of Mo, with solid C favoured", "350 to 425 °C": "self-limited growth, with solid C favoured", "450 to 525 °C": "self-limited growth, with solid MoC favoured", "550 to 650 °C": "self-limited growth"}}, "one_simulated_cycle": {"about": "Cycle 6 of rev-vdW-DF2's simulation at 400 °C, on each nm². Only the largest amounts are given.", "doses": [{"dose": "Mo(CH2CHCH2)Cp(CO)2", "gases_given_off_less_taken_up": {"H2(g)": 0.97, "CO(g)": 0.63, "Mo(CH2CHCH2)Cp(CO)2(g)": -0.32, "CH2CCH2(g)": 0.3, "N2(g)": 0.093}, "left_after_its_purge": {"N*": 7.3, "C2*": 4.5, "C*": 2.9}}, {"dose": "N2H4", "gases_given_off_less_taken_up": {"H2(g)": 8000, "N2H4(g)": -4000, "N2(g)": 4000, "HCN(g)": 1.6}, "left_after_its_purge": {"N*": 7.5, "C*": 4.8, "C2*": 2.8}}]}, "simulated_window_up_to_400_°C": {"rev-vdW-DF2": "none", "r²SCAN+rVV10": "none", "optB88-vdW": "none", "RPBE": "none", "agreement": "No functional has one.", "rev-vdW-DF2, if every adsorbate crowds every other": "none", "self-limited growth, without the window's other conditions": {"rev-vdW-DF2": "375 to 400 °C", "r²SCAN+rVV10": "400 °C", "optB88-vdW": "375 to 400 °C", "RPBE": "none"}}}